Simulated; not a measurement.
{"formula": "Hf4Fe2Ga5", "space_group": "P2/m", "property": "electric field gradients and quadrupole couplings", "method": {"name": "r²SCAN", "program": "dft", "known_error": "In our tests on 74 crystals, none a known magnet or with a U, 83 quadrupole couplings lay typically 10% from the measured ones, but small ones can be far off, and in four salts with nearly degenerate d orbitals Fe's Mössbauer splittings were mostly 1.6 to 3 times too large."}, "notes": ["The gradients are for atoms at rest. Vzz is the tensor's principal value of largest size. A coupling is the size of eQVzz/h, for the isotope's tabulated quadrupole moment Q (Stone, IAEA, INDC(NDS)-0833, 2021). A site's number counts its element's sites in the structure's order.", "Spin–orbit coupling is left out, which can move the gradients at and beside Hf. In our tests it moved some heavy elements' by next to nothing, and Bi's in Bi₂Se₃ by over half.", "The gradients are those of the magnetic state, whose order, uneven filling of the orbitals or slight distortion can give a site a gradient or an asymmetry that the structure's symmetry forbids. Where it makes a site's atoms differ, the largest is given. An NQR line leaves out the hyperfine field of that order, which would split it.", "The remaining notes are on the crystal's structure and ground state.", "r²SCAN puts the magnetic metals Cr, Fe and Co too low in energy beside many of their compounds, so one that has been made can seem unstable, most of all where that element is among its competing phases.", "r²SCAN can give a metal moments that are too large, or that the real one lacks, and can choose the wrong order."], "caution": "Some of these results are doubtful; see the notes after them.", "values": {"sites": {"Hf1": {"Vzz_1e21_V_per_m2": 15.2, "asymmetry": 0.32, "isotope": "177Hf", "quadrupole_coupling_size_MHz": 1241, "highest_NQR_line_MHz": 263}, "Hf2": {"Vzz_1e21_V_per_m2": 11.5, "asymmetry": 0.58, "isotope": "177Hf", "quadrupole_coupling_size_MHz": 938, "highest_NQR_line_MHz": 194}, "Fe": {"Vzz_1e21_V_per_m2": -4.39, "asymmetry": 0.24}, "Ga1": {"Vzz_1e21_V_per_m2": -9.21, "asymmetry": 0.11, "Vzz_axis": "at 61° to its shortest bond (to Ga)", "isotope": "69Ga", "quadrupole_coupling_size_MHz": 38.1, "highest_NQR_line_MHz": 19.1}, "Ga2": {"Vzz_1e21_V_per_m2": -7.62, "asymmetry": 0.15, "Vzz_axis": "at 15° to its shortest bond (to Fe)", "isotope": "69Ga", "quadrupole_coupling_size_MHz": 31.5, "highest_NQR_line_MHz": 15.8}, "Ga3": {"Vzz_1e21_V_per_m2": -6.78, "asymmetry": 0.16, "Vzz_axis": "at 12° to its shortest bond (to Fe)", "isotope": "69Ga", "quadrupole_coupling_size_MHz": 28.0, "highest_NQR_line_MHz": 14.1}}}, "structure": {"cell": {"a": 6.777, "b": 3.237, "c": 8.58, "beta": 94.76}, "sites": [["Hf", "2m", 0.2658, 0, 0.5565], ["Hf", "2m", 0.328, 0, 0.138], ["Fe", "2n", 0.4314, 0.5, 0.3618], ["Ga", "1b", 0, 0.5, 0], ["Ga", "2n", 0.0523, 0.5, 0.3133], ["Ga", "2n", 0.3242, 0.5, 0.8478]], "relaxed_in": "r²SCAN", "starting_structure": "a calculated one from the Alexandria database"}, "ground_state": {"method": "r²SCAN", "program": "dft", "energy_above_hull_meV_per_atom": 133, "magnetic_order": "ferromagnetic", "kind_of_order_is_decided_in_this_method": false}, "notes_on_the_results": {"notes": ["By Löwdin's projections, Ga1's p orbital along the axis of Vzz holds 0.89 electrons, and the two across it 0.68 each on average; Ga2's p orbital along the axis of Vzz holds 0.90 electrons, and the two across it 0.73 each on average; Ga3's p orbital along the axis of Vzz holds 0.87 electrons, and the two across it 0.74 each on average. These counts move charge from anions to cations, so they compare only between sites with like neighbours, and to about 0.03 electron. In our tests such counts followed large changes of a gradient, but not always those of about 10%.", "At Hf1, Hf2 and Fe, a coarser mesh of k-points may change the gradient by up to a quarter, or by 0.04 × 10²¹ V/m² where it is small.", "The remaining notes are on the crystal's structure and ground state.", "The magnetic order is undecided, since the lowest states are too close to rank with confidence."]}, "run_times": {"this_property": ["r²SCAN single point with electric field gradients, 2 runs (11 atoms, spin-polarised): 47 s (480 k-points) and 83 s (960 k-points) on 16 vCPUs (AMD EPYC).", "r²SCAN single point (11 atoms, 480 k-points, spin-polarised): 2.6 min on 16 vCPUs (AMD EPYC).", "Together these used 76 vCPU-minutes."]}}